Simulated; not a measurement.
{"formula": "C21H13BF2N2S", "space_group": "P-1", "property": "band gap", "method": {"name": "HSE06, without phonons or spin–orbit coupling, but for the values that name the coupling", "program": "dft", "known_error": ""}, "notes": ["HSE06's band edges were sought on its k-mesh, at points where the ground state's bands lie at or near their edges, and where its own levels pointed to a narrower gap. So a place that symmetry doesn't fix is usually taken from those bands, and is only rough.", "Coordinates of k are in the reciprocal axes of the conventional cell."], "values": {"band_gap_eV": 2.01, "gap_type": "indirect", "valence_top_at": "zone-boundary point k = (0, 0.5, 0)", "conduction_bottom_at": "zone-boundary point k = (0, 0.5, −0.5)", "least_direct_gap_eV": 2.05, "least_direct_gap_at": "near k = (0.02, −0.44, 0.31)", "band_gap_with_spin_orbit_eV": 2.01}, "structure": {"cell": {"a": 7.876, "b": 10.522, "c": 11.002, "alpha": 109.66, "beta": 109.93, "gamma": 88.89}, "sites": [["C", "2i", 0.0312, 0.3014, 0.1009], ["C", "2i", 0.0324, 0.1942, 0.9858], ["C", "2i", 0.0438, 0.1528, 0.3959], ["C", "2i", 0.0649, 0.252, 0.5236], ["C", "2i", 0.0614, 0.75, 0.4127], ["C", "2i", 0.069, 0.6647, 0.2848], ["C", "2i", 0.0843, 0.0044, 0.2084], ["C", "2i", 0.0842, 0.0302, 0.7845], ["C", "2i", 0.1148, 0.9088, 0.0914], ["C", "2i", 0.1182, 0.6963, 0.8582], ["C", "2i", 0.1648, 0.1206, 0.3226], ["C", "2i", 0.2146, 0.3623, 0.5895], ["C", "2i", 0.2248, 0.7104, 0.2732], ["C", "2i", 0.2321, 0.4446, 0.5165], ["C", "2i", 0.2631, 0.7984, 0.9317], ["C", "2i", 0.2631, 0.9038, 0.0486], ["C", "2i", 0.3112, 0.821, 0.3941], ["C", "2i", 0.3318, 0.393, 0.7263], ["C", "2i", 0.3595, 0.5579, 0.5804], ["C", "2i", 0.4608, 0.5055, 0.7889], ["C", "2i", 0.4735, 0.5889, 0.7169], ["H", "2i", 0.0313, 0.418, 0.7901], ["H", "2i", 0.1224, 0.6148, 0.7677], ["H", "2i", 0.1433, 0.3813, 0.1583], ["H", "2i", 0.1412, 0.4213, 0.4107], ["H", "2i", 0.271, 0.6719, 0.1872], ["H", "2i", 0.2964, 0.175, 0.354], ["H", "2i", 0.322, 0.3273, 0.7817], ["H", "2i", 0.376, 0.7958, 0.8964], ["H", "2i", 0.3769, 0.9818, 0.1073], ["H", "2i", 0.3695, 0.6222, 0.5236], ["H", "2i", 0.4376, 0.8815, 0.4235], ["H", "2i", 0.4302, 0.3206, 0.2335], ["H", "2i", 0.4494, 0.4712, 0.1047], ["B", "2i", 0.2771, 0.9387, 0.6297], ["N", "2i", 0.1098, 0.9432, 0.6731], ["N", "2i", 0.213, 0.8457, 0.477], ["S", "2i", 0.2089, 0.1724, 0.9175], ["F", "2i", 0.3411, 0.069, 0.6493], ["F", "2i", 0.4158, 0.8819, 0.7077]], "relaxed_in": "r²SCAN+rVV10", "starting_structure": "a measured one from the Crystallography Open Database"}, "ground_state": {"method": "r²SCAN+rVV10", "program": "dft", "energy_above_hull_meV_per_atom": 197, "band_gap_eV": 1.57, "magnetic_order": "none"}, "notes_on_the_results": {"notes": ["Spin–orbit coupling doesn't change the gap in r²SCAN on this structure, and so is taken not to change HSE06's.", "The remaining notes are on the crystal's structure and ground state.", "Its volume ends 6% smaller than in the measured structure from which it began. The calculation leaves out thermal and zero-point expansion."]}, "run_times": {"this_property": ["HSE06 single point with band energies (80 atoms, 12 k-points, bands at 8 k-points): 56 s on 32 vCPUs (Intel Xeon).", "r²SCAN single point, 2 runs (80 atoms): 11 s (12 k-points) and 57 s (60 k-points) on 16 vCPUs (Intel Xeon).", "r²SCAN single point with band energies, 3 runs (80 atoms, 12 k-points): from 18 s (bands at 15 k-points) to 42 s (bands at 65 k-points) on 16 vCPUs (Intel Xeon), summing to 96 s.", "r²SCAN+SOC single point with band energies (80 atoms, 12 k-points, with a search for the band edges over many further k-points): 55 s on 16 vCPUs (Intel Xeon).", "Together these used 88 vCPU-minutes.", "Of these, the runs added for a study of the band edges with spin–orbit coupling (methods run: r²SCAN, r²SCAN+SOC) used 58 vCPU-minutes.", "A calculation may also rest on runs that weren't added for it."]}}